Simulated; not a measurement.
{"title": "CCl₄ breaking its C–Cl bond, on bare bixbyite In₂O₃(111)", "sort": "an etchant's dissociation", "process": "chemical etching, by neutral molecules or atoms in a vacuum, with no ions, light or solvent", "equation": "the surface + CCl₄(g) → CCl₃ (near the surface, with no covalent bond to it) + Cl (on 2 In), where the CCl₃ is held as a cation, with a Bader charge of +0.6", "notation": "A star marks an atom that is bound to the rest of the solid, a dot a dangling bond, and (g) one molecule or atom in the gas.", "surface": "bare bixbyite In₂O₃(111).", "molecules": ["CCl₄, carbon tetrachloride"], "series": [{"series": "A molecule breaks one of its bonds on a bare surface (the surface: bare bixbyite In₂O₃(111))", "what_changes": "the etchant", "here": "CCl₄"}, {"series": "A molecule breaks one of its bonds on a bare surface (the etchant: CCl₄)", "what_changes": "the surface and its site", "here": "bare bixbyite In₂O₃(111)"}], "method": {"slab": "The slab was cut from the bulk crystal, with 3 trilayers, of which the lowest is held. Its back is bare and relaxed. For this record DFT relaxed all but the 40 held atoms of the slab's 120 (In₄₈O₇₂), in a periodic cell of 14.32 by 14.32 Å at 120° (1.78 nm²) that is 25 Å high. The cell's sides and the held atoms' places were set beforehand, with our DFT code, another plane-wave PAW code.", "dft": "Plane-wave PAW DFT in VASP 6.6.1, with a cutoff of 500 eV, the Γ point alone, Gaussian smearing of 0.01 eV and a dipole correction. Each gas is one molecule in a box, at the same cutoff. The PAW datasets are VASP's C_GW_new, Cl_h, In_d and O_GW_new, whose projectors are applied in real space on slabs. Structures were converged on r²SCAN+rVV10's own forces, to 0.03 eV/Å unless a doubt says otherwise, by our optimiser, in which a learned potential only chooses the next point. Each energy is then a single point from a fresh start, with its total moment held at a whole number. Where a closed shell on a slab had orbitals that polarise easily, or a narrow gap, a start with opposed moments was tried too, and a triplet if that won, if the gap was narrow or, in r²SCAN+rVV10, if one atom had filled and empty levels close together. A molecule with a small gap was tried at other total moments. Other methods began from r²SCAN+rVV10's moments, and on a slab kept an open shell's total. The lowest state is given, and that search can miss a lower one. The values in HSE06-D3(BJ), rev-vdW-DF2 and RPBE are such single points on r²SCAN+rVV10's structures, and not those methods' own minima or saddles. RPBE has no dispersion term, so can put a state that dispersion binds, as it does a large adsorbed molecule, far too high. Short launches in RPBE start each run, seed its spins, and print the charges of r²SCAN+rVV10's orbitals, which they then hold still. Their energies and forces, of which VASP can warn, aren't used. HSE06's exact exchange is on VASP's coarser grid (PRECFOCK = Fast), which by an estimate puts about 1% of such cases off by 0.02 to 0.05 eV, or over 10% of a small value.", "search": "Paths were searched with the potential PET-MAD (PET-MAD-S 1.6, learned from r²SCAN without spin), with D3(BJ) added. From 9 choices of reacting atoms it relaxed 95 poses with the bonds half made, tried to climb from 2 of them to saddles, and drove the bonds from 10 other starts, and found 8 paths, repeats included. 5 of the lowest paths were then tried in DFT. The record gives one that runs downhill from the gas if there is one, and otherwise the lowest, preferring those without side reactions. Each saddle has a negative curvature in DFT, and was followed down on both sides. A lower path, or another reaction altogether, may exist. Any barrier between the gas and the path's start wasn't searched for in DFT. Beside those counts, a second search from 21 new starts, with another learned potential, offered DFT two further paths. The path that is given came from it. The lowest product was sought from poses of the whole gas, and then by 206 relaxations in another learned potential, with the fragments set down at random sites or as in like cases' products. DFT relaxed 2 of the forms that those searches gave. The times that are listed leave out those searches' runs on the potentials.", "zero_point_terms": "They are harmonic, from the vibrations of 13 atoms at and around the reacting bonds, with all the others held. DFT's are from central differences of 0.03 Å, which soften the turning of an X–H, so that a free H₂'s or HF's reads up to about 200i cm⁻¹. "}, "known_errors": ["This sort of step hasn't been checked against measurements. Where 17 saddles from the same search were set against experiments, mostly for small molecules on silicon and metals, r²SCAN+rVV10's energy from the gas was off by 0.38 eV on average (70% of their mean size), and too low in 16. These checks, and any counts of repeated searches, are from calculations in our DFT code, another code. The quickest 26 of 28 steps that were searched afresh in both codes had the same sort of outcome, though in one a search found only a part of the path. Their r²SCAN+rVV10 barriers and other energies differed by a mean 0.018 eV (under 2%), and by at most 0.05 eV but for two reaction energies (0.13 and 0.28 eV), whose searches probably found different products. The other 2 weren't compared.", "In a random 44 steps with a whole barrier, a harder search from another seed moved that by a mean 0.04 eV (3%), and lowered no highest saddle by over 0.05 eV, but in two it found only a barrier 0.3 or 0.5 eV (5 or 48%) higher. Of eight with a partial or stray path, it lowered one by 1.05 eV (75% of those barriers' mean). Of 11 with no barrier, it gave a saddle in one. ", "Energies are electronic ones, extrapolated to no smearing, with no zero-point, thermal or entropy terms and no spin–orbit coupling. They hold for this slab and coverage, and the slab's size wasn't varied for this case.", "The usual search tries only some starts, at nearby pairs of sites, so for a dissociation it can miss a much easier route, such as an attack from another side or by a farther atom."], "reacting_bonds": {"mechanism_searched": "One C–Cl bond parts. The halves were drawn towards open atoms of the surface, but are free to end anywhere, or to part further.", "site_and_mechanism": "with Cl drawn to In and C to O", "bonds_to_break": ["Cl122–C121"], "pairs_that_the_search_drew_together": ["In103–Cl122", "O115–C121"]}, "outcome": "One saddle was found on the path. The lowest product found with no other bond of the gas parted is CCl₃ (on 1 O) + Cl (on 2 In).", "values": [{"quantity": "barrier", "definition": "The energy of the saddle less that of the adsorbed complex. The path itself starts 0.08 eV above the latter, and no barrier between those two was calculated.", "eV": {"r²SCAN+rVV10": 0.62, "HSE06-D3(BJ)": 0.88, "rev-vdW-DF2": 0.56, "RPBE": 0.47}, "agreement": "The slab's 3 methods with dispersion span 0.32 eV, or 52% of r²SCAN+rVV10's value.", "zero_point_term_to_add_eV": {"r²SCAN+rVV10": -0.02}}, {"quantity": "saddle's energy from the gas", "definition": "The energy of the saddle less that of the reactants apart. It's negative where the saddle lies below the gas's level.", "eV": {"r²SCAN+rVV10": -0.27, "HSE06-D3(BJ)": 0.02, "rev-vdW-DF2": -0.16, "RPBE": 0.73}, "agreement": "The slab's 3 methods with dispersion lie on both sides of zero, and span 0.29 eV, or 107% of r²SCAN+rVV10's value. RPBE, without dispersion, has the opposite sign to r²SCAN+rVV10.", "zero_point_term_to_add_eV": {"r²SCAN+rVV10": 0.0}}, {"quantity": "reverse barrier", "definition": "The energy of the saddle less that of the path's end.", "eV": {"r²SCAN+rVV10": 0.22, "HSE06-D3(BJ)": 0.2, "rev-vdW-DF2": 0.19, "RPBE": 0.23}, "agreement": "The slab's 3 methods with dispersion span 0.03 eV, or 14% of r²SCAN+rVV10's value.", "zero_point_term_to_add_eV": {"r²SCAN+rVV10": -0.01}}, {"quantity": "largest rise", "definition": "Each method's own largest rise from one state to a later one, between the reactants and the products, among the states that it calculated. In r²SCAN+rVV10 it's from the adsorbed complex to the saddle.", "eV": {"r²SCAN+rVV10": 0.62, "HSE06-D3(BJ)": 0.88, "rev-vdW-DF2": 0.56, "RPBE": 0.73}, "agreement": "The slab's 3 methods with dispersion span 0.32 eV, or 52% of r²SCAN+rVV10's value.", "zero_point_term_to_add_eV": {"r²SCAN+rVV10": -0.02}}, {"quantity": "adsorption energy", "definition": "The energy of the adsorbed complex less that of the reactants apart. It's negative where the gas binds, before it reacts. Only places near the reacting sites were searched.", "eV": {"r²SCAN+rVV10": -0.89, "HSE06-D3(BJ)": -0.86, "rev-vdW-DF2": -0.72, "RPBE": 0.26}, "agreement": "The slab's 3 methods with dispersion agree on the sign, and span 0.17 eV, or 19% of r²SCAN+rVV10's value. RPBE, without dispersion, has the opposite sign to r²SCAN+rVV10.", "zero_point_term_to_add_eV": {"r²SCAN+rVV10": 0.02}}, {"quantity": "reaction energy", "definition": "The energy of the path's end less that of the reactants apart. It's negative where the step releases energy. The product is the minimum in which this path ends, and may not be the lowest.", "eV": {"r²SCAN+rVV10": -0.49, "HSE06-D3(BJ)": -0.18, "rev-vdW-DF2": -0.34, "RPBE": 0.49}, "agreement": "The slab's 3 methods with dispersion agree on the sign, and span 0.31 eV, or 63% of r²SCAN+rVV10's value. RPBE, without dispersion, has the opposite sign to r²SCAN+rVV10.", "zero_point_term_to_add_eV": {"r²SCAN+rVV10": 0.01}}, {"quantity": "reaction energy to the lowest product found", "definition": "The energy of the same bond's splitting, to the lowest product of a separate search over sites and conformers, which a learned potential proposed and DFT relaxed. No path to that product was calculated. This case's series take this value. In it C121 is bonded to O118, Cl125, Cl123 and Cl124; Cl122 is bonded to In99 and In103.", "eV": {"r²SCAN+rVV10": -3.31, "HSE06-D3(BJ)": -3.35, "rev-vdW-DF2": -2.84, "RPBE": -1.55}, "agreement": "The slab's 3 methods with dispersion agree on the sign, and span 0.51 eV, or 15% of r²SCAN+rVV10's value. RPBE, without dispersion, has the same sign as r²SCAN+rVV10."}], "rate_constants": {"about": "log₁₀ of rates in s⁻¹ over one saddle at one site, by harmonic transition-state theory. Each takes its method's energies, and r²SCAN+rVV10's quantum vibrations of the atoms that the zero-point terms cover, with those under 50 cm⁻¹ raised to that. The spread is that of the methods with dispersion. It isn't the whole error, since tunnelling, other paths, anharmonic motion and the other atoms' entropy are left out. None is given where a barrier is too low for the theory, or from a molecule that the method binds by under 3kT. They haven't been checked against measurements, and aren't rates of growth or etching.", "tables": [{"of": "From the gas over the saddle. It's for a free site and an ideal gas at 1 Torr, and holds while adsorbed molecules mostly desorb again. None is given where they would mostly fill the site.", "rates": [{"celsius": 250, "log10_per_second": {"r²SCAN+rVV10": 4.0, "HSE06-D3(BJ)": 1.3, "rev-vdW-DF2": 3.0, "RPBE": -5.5}, "spread_in_decades": 2.7}, {"celsius": 600, "log10_per_second": {"r²SCAN+rVV10": 3.4, "HSE06-D3(BJ)": 1.8, "rev-vdW-DF2": 2.8, "RPBE": -2.3}, "spread_in_decades": 1.6}]}, {"of": "From the adsorbed complex over the saddle. The molecule can desorb instead, so this doesn't rank gases by how readily they react.", "rates": [{"celsius": 25, "log10_per_second": {"r²SCAN+rVV10": 2.4, "HSE06-D3(BJ)": -2.0, "rev-vdW-DF2": 3.5, "RPBE": null}, "spread_in_decades": 5.5}, {"celsius": 250, "log10_per_second": {"r²SCAN+rVV10": 6.9, "HSE06-D3(BJ)": 4.5, "rev-vdW-DF2": 7.6, "RPBE": null}, "spread_in_decades": 3.1}, {"celsius": 600, "log10_per_second": {"r²SCAN+rVV10": 9.4, "HSE06-D3(BJ)": 7.9, "rev-vdW-DF2": 9.7, "RPBE": null}, "spread_in_decades": 1.8}]}, {"of": "Backwards from the path's end over the saddle.", "rates": [{"celsius": 25, "log10_per_second": {"r²SCAN+rVV10": 8.6, "HSE06-D3(BJ)": 8.9, "rev-vdW-DF2": 9.1, "RPBE": 8.3}, "spread_in_decades": 0.5}, {"celsius": 250, "log10_per_second": {"r²SCAN+rVV10": 10.1, "HSE06-D3(BJ)": 10.3, "rev-vdW-DF2": 10.5, "RPBE": 10.0}, "spread_in_decades": 0.4}, {"celsius": 600, "log10_per_second": {"r²SCAN+rVV10": 11.0, "HSE06-D3(BJ)": 11.1, "rev-vdW-DF2": 11.2, "RPBE": 10.9}, "spread_in_decades": 0.2}]}]}, "states": {"about": "All of these are r²SCAN+rVV10's, unless a key names another method. An atom's number is its place in the cell, and a bonded neighbour is any atom within about 1.3 times the sum of the covalent radii, which at a saddle can be a mere contact. Energies count from the surface before the step, with any arriving gas far away. An imaginary wavenumber is from DFT's curvature along a direction that the optimiser's model gave, so its size is roughly a lower limit. A slab's gap and edges are those of the whole thin slab at its k-points, surface states and underside included, so they aren't the material's own. Where a molecule has no bound empty level, its LUMO is a state of its box. The dipole is the whole cell's, and is positive where its positive end is on top. Bader's charges are from VASP's smooth valence density, in basins that critic2 found, and in tests lay up to 0.23 e from those of our DFT code (about 6% of Si's, and 10% of H's). ", "in_order": [{"state": "the surface before the step", "is": "a minimum", "bonded_neighbours_Å": {"In103": "O118 2.11, O83 2.14, O115 2.16, O85 2.16, O88 2.17", "O115": "In106 2.10, In103 2.16, In98 2.16"}, "bader_charges_e": {"In103": 1.86, "O115": -1.24}, "gap_eV": {"r²SCAN+rVV10": 1.39, "HSE06-D3(BJ)": 2.35}, "band_edges_from_the_vacuum_eV": {"r²SCAN+rVV10": {"highest_filled": -6.52, "lowest_empty": -5.13}, "HSE06-D3(BJ)": {"highest_filled": -7.22, "lowest_empty": -4.87}}, "dipole_e_Å": -0.04}, {"state": "the arriving gas", "is": "a molecule of CCl₄", "lengths_Å": {"Cl122–C121": 1.77}, "bonded_neighbours_Å": {"C121": "Cl125 1.77, Cl124 1.77, Cl122 1.77, Cl123 1.77", "Cl122": "C121 1.77"}, "bader_charges_e": {"C121": 0.5, "Cl122": -0.12}, "homo_lumo_gap_eV": {"r²SCAN+rVV10": 5.34, "HSE06-D3(BJ)": 6.58}}, {"state": "the adsorbed complex", "is": "a minimum off the path, the lowest that was found with the gas whole, which may lie at another site", "energy_eV": -0.89, "lengths_Å": {"Cl122–C121": 1.79, "Cl122–In99": 3.04, "Cl123–In103": 3.08}, "bonded_neighbours_Å": {"In99": "O113 2.10, O88 2.14, O77 2.16, O109 2.16, O90 2.29, Cl122 3.04", "In103": "O118 2.12, O83 2.15, O85 2.16, O88 2.17, O115 2.17", "C121": "Cl125 1.75, Cl123 1.78, Cl122 1.79, Cl124 1.79", "Cl122": "C121 1.79, In99 3.04", "Cl123": "C121 1.78"}, "bader_charges_e": {"In99": 1.89, "In103": 1.88, "C121": 0.47, "Cl122": -0.13, "Cl123": -0.12, "sum over the atoms from the gas": 0.0}, "gap_eV": {"r²SCAN+rVV10": 1.42, "HSE06-D3(BJ)": 2.38}, "dipole_e_Å": 0.29, "other_bonds_since_the_reactants": "In99–Cl122 formed"}, {"state": "the path's start", "is": "a minimum", "energy_eV": -0.81, "lengths_Å": {"Cl122–C121": 1.8, "In103–Cl122": 4.61, "O115–C121": 4.23}, "other_bonds_since_the_reactants": "In99–Cl122 and In103–Cl124 formed"}, {"state": "the saddle", "is": "a saddle", "energy_eV": -0.27, "lengths_Å": {"Cl122–C121": 2.55, "In103–Cl122": 2.83, "O115–C121": 3.74}, "bonded_neighbours_Å": {"In103": "O85 2.15, O88 2.16, O118 2.16, O115 2.17, O83 2.18, Cl122 2.83", "O115": "In106 2.11, In98 2.17, In103 2.17", "C121": "Cl124 1.65, Cl123 1.68, Cl125 1.69", "Cl122": "In103 2.83, In99 2.93"}, "bader_charges_e": {"In103": 1.89, "O115": -1.24, "C121": 0.42, "Cl122": -0.58, "sum over the atoms from the gas": -0.02}, "gap_eV": {"r²SCAN+rVV10": 0.79, "HSE06-D3(BJ)": 1.61}, "dipole_e_Å": 0.84, "other_bonds_since_the_reactants": "In99–Cl122 formed"}, {"state": "the path's end", "is": "a minimum", "energy_eV": -0.49, "lengths_Å": {"Cl122–C121": 3.54, "In103–Cl122": 2.71, "O115–C121": 3.88}, "bonded_neighbours_Å": {"In103": "O88 2.14, O85 2.15, O115 2.18, O83 2.20, O118 2.21, Cl122 2.71", "O115": "In106 2.12, In98 2.16, In103 2.18", "C121": "Cl124 1.62, Cl123 1.67, Cl125 1.68", "Cl122": "In103 2.71, In99 2.77"}, "bader_charges_e": {"In103": 1.9, "O115": -1.24, "C121": 0.37, "Cl122": -0.7, "sum over the atoms from the gas": -0.11}, "gap_eV": {"r²SCAN+rVV10": 1.07, "HSE06-D3(BJ)": 1.88}, "dipole_e_Å": 0.83, "other_bonds_since_the_reactants": "In99–Cl122 formed"}]}, "structures": {"about": "Positions in Å of the reacting groups and the atoms that hold them, with the vacuum along +z. The minima and saddles are r²SCAN+rVV10's. The slab is periodic in its plane, so two bonded atoms may be printed a cell apart.", "the path's start": "O83 12.73 0.95 11.91; O85 10.66 -1.72 12.11; O88 9.05 0.70 12.37; In98 12.81 2.96 12.88; In99 7.06 0.08 12.89; In103 11.05 0.20 13.01; In106 8.96 2.87 13.12; O115 10.91 2.27 13.61; O118 12.55 -0.95 14.00; C121 8.89 -0.01 16.54; Cl122 7.42 -0.66 15.72; Cl123 8.88 1.75 16.42; Cl124 10.36 -0.66 15.75; Cl125 8.86 -0.51 18.22", "the saddle": "O83 12.68 0.94 11.93; O85 10.69 -1.73 12.11; O88 9.07 0.75 12.25; In98 12.78 2.95 12.89; In99 7.15 0.05 12.93; In103 10.99 0.17 13.06; In106 8.97 2.88 13.09; O115 10.89 2.25 13.68; O118 12.57 -0.94 14.02; C121 10.33 0.42 16.89; Cl122 9.09 -0.72 14.97; Cl123 9.64 1.94 16.73; Cl124 11.87 0.17 16.36; Cl125 9.72 -0.58 18.11", "the path's end": "O83 12.66 0.92 11.95; O85 10.72 -1.73 12.12; O88 9.09 0.78 12.22; In98 12.78 2.95 12.89; In99 7.20 0.03 12.97; In103 10.94 0.17 13.11; In106 8.97 2.88 13.09; O115 10.90 2.26 13.70; O118 12.60 -0.96 14.03; C121 11.56 0.54 17.11; Cl122 9.08 -0.66 14.89; Cl123 11.29 2.17 16.86; Cl124 12.64 -0.25 16.20; Cl125 10.50 -0.29 18.11"}, "run_times": ["search for the step's paths with the learned potential PET-MAD and D3(BJ) (125 atoms): 5,312 s on 16 vCPUs (AMD EPYC).", "starts for a second search with the learned potential PET-MAD and D3(BJ) (125 atoms): 565 s on 8 vCPUs (AMD EPYC).", "searches for saddles and their ends with a learned potential, and not DFT (125 atoms): 239 s on one shared H100.", "single points on a second search's paths with the learned potential PET-MAD and D3(BJ) (125 atoms): 115 s on 4 vCPUs (AMD EPYC).", "r²SCAN+rVV10 relaxation in VASP, with the learned potential PET-MAD choosing the steps, 6 runs (120 to 125 atoms): 839 to 1,978 s each on 32 vCPUs (AMD EPYC).", "r²SCAN+rVV10 single point in VASP, after a rough start in RPBE, 9 runs (120 to 125 atoms): 511 to 18,752 s each on 32 vCPUs (AMD EPYC, Intel Xeon).", "r²SCAN+rVV10 relaxation of a molecule in VASP, with the learned potential PET-MAD choosing the steps (5 atoms): 135 s on 8 vCPUs (AMD EPYC).", "r²SCAN+rVV10 single point of a molecule in VASP, after a rough start in RPBE (5 atoms): 155 s on 8 vCPUs (AMD EPYC).", "r²SCAN+rVV10 search for saddles and their ends in VASP, with the learned potential PET-MAD choosing the steps (125 atoms): 34,465 s on 32 vCPUs (AMD EPYC).", "rev-vdW-DF2 single point in VASP, after a rough start in RPBE, 5 runs (120 to 125 atoms): 475 to 1,933 s each on 16 vCPUs (AMD EPYC, Intel Xeon).", "RPBE single point in VASP, after a rough start in RPBE, 5 runs (120 to 125 atoms): 413 to 1,736 s each on 16 vCPUs (AMD EPYC, Intel Xeon).", "HSE06-D3(BJ) single point in VASP, after a rough start in RPBE, 5 runs (120 to 125 atoms): 1,040 to 33,845 s each on 32 vCPUs (AMD EPYC, Intel Xeon).", "rev-vdW-DF2 single point of a molecule in VASP, after a rough start in RPBE (5 atoms): 35 s on 8 vCPUs (AMD EPYC).", "RPBE single point of a molecule in VASP, after a rough start in RPBE (5 atoms): 22 s on 8 vCPUs (AMD EPYC).", "HSE06-D3(BJ) single point of a molecule in VASP, after a rough start in RPBE (5 atoms): 29 s on 8 vCPUs (AMD EPYC).", "r²SCAN+rVV10 force constants by finite differences in VASP, 4 runs (120 to 125 atoms): 11,837 to 16,457 s each on 32 vCPUs (AMD EPYC, Intel Xeon).", "r²SCAN+rVV10 force constants by finite differences in VASP (5 atoms): 765 s on 8 vCPUs (AMD EPYC)."]}